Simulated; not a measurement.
{"formula": "Mn2RuZnN", "space_group": "P4/mmm", "property": "magnetocrystalline anisotropy and orbital moments", "method": {"name": "r²SCAN with spin–orbit coupling, in the projected form, by second variation, summed by tetrahedra, without the spins' canting", "program": "dft", "known_error": "On 20 ferromagnetic metals in our tests, given their measured structures and orders, it had the measured easy direction for 16 and the anisotropy constant within a factor of two for 10, but another order can reverse its sign. r²SCAN has no unique form for spins that can tilt. On 60 random magnets with small cells, in the DFT code but with smearing, older PAW data and coarser k-meshes, the spin–orbit part in its multicollinear form, which we trust less, differed from the projected form's by a median of 21%, and had the other sign for 6."}, "notes": ["In the calculated order, spins are opposed in all of the Mn–Mn pairs at 2.75 Å and in none at 3.89 Å. The real crystal's pattern can be another.", "The anisotropy is for 0 K, and includes the dipolar energy. We haven't tested the orbital moments against measurements.", "The remaining notes are on the crystal's structure and ground state.", "r²SCAN can give a metal moments that are too large, or that the real one lacks, and can choose the wrong order.", "r²SCAN's large moments on Mn made several metals' volumes over 5% too large in our tests."], "structure": {"cell": {"a": 3.892, "c": 4.046}, "sites": [["Mn", "2e", 0, 0.5, 0.5], ["Ru", "1a", 0, 0, 0], ["Zn", "1c", 0.5, 0.5, 0], ["N", "1b", 0, 0, 0.5]], "relaxed_in": "r²SCAN", "starting_structure": "a calculated one from the Alexandria database"}, "values": {"anisotropy_constant_MJ_per_m3": -0.98, "anisotropy_energy_meV_per_magnetic_atom": -0.19, "easy_plane_at_right_angles_to": "c", "direction_is_clear_of_the_k_point_error": true, "orbital_moments_μB": {"spins along c": {"Mn": 0.017}, "spins along a": {"Mn": 0.015}}}, "ground_state": {"method": "r²SCAN", "program": "dft", "energy_above_hull_meV_per_atom": 78, "magnetic_order": "antiferromagnetic"}, "notes_on_the_results": {"notes": ["Spin–orbit coupling is added to the collinear state by second variation. In r²SCAN the spin moments within atomic spheres are Mn ±3.02 μB.", "The spins lie in the plane at right angles to c. Along c they cost 0.188 meV per magnetic atom more, so K = −0.98 MJ/m³, to within about 0.09 from the k-points and how they are summed.", "In meV per magnetic atom, the energy along a less that along c is made of −0.233 from spin–orbit coupling in second variation with smearing, −0.005 from removing the smearing and +0.050 from the dipolar fields between the atoms (without a sample's shape). Half the change in each element's spin–orbit energy is Mn −0.075, Ru −0.129, Zn −0.017, N −0.004. That splits what two elements cause together equally between them, and would add up to the first part if second order were exact.", "Orbital moments are means over a site's atoms, projected on orthogonalised (Löwdin) atomic orbitals, in second variation, and positive where parallel to the atom's spin.", "The dipolar part is summed over the spin density of the run without spin–orbit coupling. It leaves out each atom's field on itself, taking an atom to be all the points that lie nearest to it. With touching spheres as the atoms, it would be +0.058 meV per magnetic atom, in place of +0.050.", "In its projected form, r²SCAN sees the spin density only along the direction that is being tested, so a tilt of the spins away from that direction has no exchange field. Symmetry lets the spins cant when they lie along some of these directions. The projected form leaves out the energy of that canting, which can exceed the whole anisotropy, and reverse its sign.", "The finest k-mesh has 3,456 points. The directions' energies are summed on it by tetrahedra, which have no smearing but converge more slowly with the k-mesh. The density, the spin and orbital moments and the elements' shares have a Gaussian smearing of 0.1 eV. The PAW data and the cutoff, of 561 eV, are the defaults of the DFT code."]}, "run_times": {"this_property": ["r²SCAN single point (10 atoms, 432 k-points, spin-polarised): 80 s on 4 vCPUs (Intel Xeon).", "NumPy and SciPy, dipolar sum over the spin density: 14 s on 4 vCPUs (Intel Xeon).", "r²SCAN single point with force-theorem magnetic anisotropy, continued from the converged state (10 atoms, 432 k-points, 3,456-point k-mesh for the non-self-consistent bands, spin-polarised): 10 min on 4 vCPUs (Intel Xeon).", "Together these used 48 vCPU-minutes."]}}